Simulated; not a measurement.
{"molecule": "HfF3(OH)", "what": "How trifluoro(hydroxo)hafnium ionises, takes up an electron and breaks into ions, in the gas", "formula": "HF3HfO", "ligands": {"OH": "hydroxo"}, "about": "Each species is calculated as one molecule in vacuum, in its lowest form found. Molecules are chosen to fill series, and some have never been made.", "series": ["The ions of MF3(OH), in the gas", "The ions of Hf(OH)X3, in the gas", "The ions of HfF3X, in the gas", "The ions of HfFₙ(OH), in the gas", "The ions of HfF₄₋ₙ(OH)ₙ, in the gas", "Ions by the loss of F from MF3(OH), in the gas", "Ions by the loss of X from Hf(OH)X3, in the gas", "Ions by the loss of F from HfF3X, in the gas", "Ions by the loss of F from HfFₙ(OH), in the gas", "Ions by the loss of F from HfF₄₋ₙ(OH)ₙ, in the gas", "Ions by the loss of OH from MF3(OH), in the gas", "Ions by the loss of OH from Hf(OH)X3, in the gas", "Ions by the loss of X from HfF3X, in the gas", "Ions by the loss of OH from HfFₙ(OH), in the gas", "Ions by the loss of OH from HfF₄₋ₙ(OH)ₙ, in the gas"], "method": {"program": "PySCF 2.15.1, with density fitting. Our own code converges most of its orbitals, by direct minimisation, moves the atoms, and does some of its sums in a faster order.", "structures": "Relaxed in ωB97X-D3(BJ) and def2-TZVP (def2-SVP on C and H past 12 atoms), with core potentials beyond Kr, and with diffuse s and p functions for an anion. Differences of its forces gave the harmonic vibrations. Hirshfeld's charges and spins rest on spherical, spin-restricted Hartree–Fock atoms in their ground configurations, with fractional fillings.", "search": "A neutral's shapes, conformers and spins were searched with the learned potential OrbMol-v2, and then with DFT. Each ion was relaxed in its likely spins, first in def2-SVP, from the neutral's structure, from forms that the potential proposed and, with up to 8 atoms, from stretched and bent ones. It's the lowest form that any start reached, even if its bonds changed. Other isomers weren't searched for, and may lie lower.", "energies": "Differences of single points on those structures, with all electrons and scalar relativity (X2C), in x2c-TZVPPall with diffuse s, p and d functions (on H, x2c-TZVPall with a diffuse s). Each electronic state is the lowest found in ωB97X-D3(BJ), and the other methods start from it. Open shells are unrestricted, and so is a singlet where that was found to lower it. The main method is ωB97M-V, whose VV10 term is added after convergence, and B2GP-PLYP is a double hybrid. Each species has the spin that is lowest in ωB97M-V, unless all three other functionals put another lower. PBE0, and r²SCAN more so, tend to spread a hole or an extra electron too widely, which makes such ions too stable. An anion counts only if it holds its electron, in ωB97M-V and at its own structure, since the energy of one that doesn't depends on the basis.", "CCSD(T)": "On BHandHLYP's determinant of the same state, in x2c-QZVPPall with diffuse s to f functions (on H, x2c-TZVPPall with diffuse s and p). The empty orbitals are cut to the natural ones with fillings over about 10⁻⁴, and MP2 adds the rest. The valence is correlated, with the outer core of groups 1 to 12 and the filled d shell of groups 13 and 14. It isn't extrapolated to a complete basis.", "shared_terms": "Every method's value includes the same spin–orbit shift, from two-component X2C with Boettger's screening, in a split-valence basis, with 30% exact and 70% non-collinear Slater exchange, whose spin part is scaled where a transition metal's spin would otherwise change. In tests that scaling itself lowered a state by up to 0.14 eV (2% of an ionisation energy), and which states had it isn't recorded. The shift can also miss much of a degenerate level's lowering, which matters most in small radicals of heavy metals. Adiabatic values and thresholds are for 0 K, with the same unscaled zero-point energies. Vertical ones have none. An affinity is positive where the anion lies below the neutral.", "neutrals_whose_search_was_refined_in_PBE0-D3(BJ)_in_dft": ["HfF3(OH)", "HfF2(OH)", "HfF3", "OH"]}, "checks_against_measurements": ["On 24 measured vertical ionisation energies of transition metals' compounds (d⁰ and d¹⁰ halides and oxides, metallocenes and two carbonyls), ωB97M-V is off by a mean of 0.22 eV (2.3%), which passes the limit of 5% that was set beforehand, as do its trends. It had no case like this one, so this counts as unchecked.", "On 23 measured adiabatic ionisation energies of transition metals' compounds (small oxides, carbonyls, Cp compounds and three monofluorides), ωB97M-V is off by a mean of 0.22 eV (2.9%), which passes the limit of 5% that was set beforehand, as do its trends. It had no case like this one, so this counts as unchecked.", "On 36 measured adiabatic electron affinities of transition metals' compounds (mostly oxides and carbonyls, with only two halides), ωB97M-V is off by a mean of 0.20 eV (9.8%), which passes the limit of 12% that was set beforehand, as do its trends. It had no case like this one, so this counts as unchecked.", "On 14 measured vertical detachment energies (two thirds of them of metal halides' closed-shell anions), ωB97M-V is off by a mean of 0.13 eV (2.7%), but that is too few to judge. It gave no value for 1 more. Its mean signed error is -2.0%, and its largest is 0.22 eV. Its differences between related molecules are 17% off, and 5 of the 5 that are clearly not zero have the right sign. The other methods' mean errors are PBE0-D3(BJ) 11.1% on 14, r²SCAN-D4 15.0% on 14, B2GP-PLYP-D3(BJ) 5.4% on 14, CCSD(T) 1.2% on 14.", "On 16 measured thresholds of dissociative ionisation (of halomethanes, three hydrides and three carbonyls), ωB97M-V is off by a mean of 0.25 eV (2.1%), which passes the limit of 3% that was set beforehand, as do its trends. It had no case like this one, so this counts as unchecked.", "Vertical affinities and the other thresholds have no check of their own."], "check_of_the_search": "120 of these molecules, of up to 25 atoms, were drawn at random and calculated again from other starts, with twice the search. Of 63 main-group ones, 59 kept their ionisation energies and adiabatic affinity within 0.05 eV (about 0.5% of an ionisation energy), and in 1 a value changed by over 0.2 eV or only one search found the ion. Of 57 with a transition metal, 54 kept their ionisation energies and adiabatic affinity within 0.05 eV (about 0.5% of an ionisation energy), and in none a value changed by over 0.2 eV or only one search found the ion.", "check_in_a_second_code": "Psi4 1.11 repeated ωB97M-V's single points for 56 small molecules drawn at random, from its own first guess and with no search for the electronic state. Of 99 adiabatic ionisation energies and affinities, 88 agree within 0.02 eV (about 0.2% of an ionisation energy, or 1% of an affinity), and 9 differ by over 0.1 eV. In 8 of those Psi4's total energies are the higher, as they would be if it stopped in a higher state. The median difference is 0.3 meV. ", "ionisation": {"vertical_ionisation_energy": {"eV": {"ωB97M-V": 12.95, "PBE0-D3(BJ)": 12.72, "r²SCAN-D4": 12.42, "B2GP-PLYP-D3(BJ)": 12.99, "CCSD(T)": 13.05}, "agreement": "They agree on its sign, and span 0.63 eV (5% of ωB97M-V's).", "of_which_eV": {"spin–orbit": 0.0}}, "adiabatic_ionisation_energy": {"eV": {"ωB97M-V": 12.0, "PBE0-D3(BJ)": 11.89, "r²SCAN-D4": 11.87, "B2GP-PLYP-D3(BJ)": 12.03, "CCSD(T)": 12.06}, "agreement": "They agree on its sign, and span 0.19 eV (2% of ωB97M-V's).", "of_which_eV": {"zero-point": -0.04, "spin–orbit": 0.02}}, "the_ion's_relaxation_from_the_neutral's_structure_in_ωB97M-V_eV": -0.93, "the_orbital_that_is_emptied_in_ωB97M-V": {"percent_on": {"O 2p": 86, "F 2p": 9, "Hf 5d": 4}, "rms_radius_Å": 1.2, "without_that_electron_it_is_a": "doublet"}}, "attachment": {"adiabatic_electron_affinity": {"eV": {"ωB97M-V": 0.0, "PBE0-D3(BJ)": 0.06, "r²SCAN-D4": 0.08, "B2GP-PLYP-D3(BJ)": 0.03, "CCSD(T)": 0.07}, "agreement": "They leave its sign open, as one is within 0.05 eV of zero, and span 0.08 eV.", "of_which_eV": {"zero-point": 0.02, "spin–orbit": -0.06}}, "anion's_vertical_detachment_energy": {"eV": {"ωB97M-V": 1.78, "PBE0-D3(BJ)": 1.88, "r²SCAN-D4": 1.88, "B2GP-PLYP-D3(BJ)": 1.81, "CCSD(T)": 1.81}, "agreement": "They agree on its sign, and span 0.10 eV (6% of ωB97M-V's).", "of_which_eV": {"spin–orbit": 0.0}}, "the_extra_electron's_orbital_in_the_relaxed_anion_in_ωB97M-V": {"percent_on": {"Hf 5d": 42, "Hf 6s": 42, "beyond the free atoms' filled and partly filled shells": 11}, "rms_radius_Å": 1.9, "without_that_electron_it_is_a": "singlet"}, "notes": ["At the neutral's structure, HfF3(OH)⁻ isn't bound in these calculations, so no vertical affinity is given.", "With its dipole of 2.7 D in ωB97M-V, the neutral may hold an electron very weakly at its own structure, farther out than these bases reach."]}, "breaking": {"a_threshold_is": "The least energy that an electron has to bring, for two parts at rest in their lowest forms. An ion can appear later than that, since no barrier or rate of breaking is calculated, and attachment happens only at the molecule's resonances, which aren't calculated either. A negative threshold means that the step gives out energy. To break a bond into neutrals or an ion pair, an electron usually has to excite the molecule first, which can take several eV more than the energy given. Only the breaks that are listed were calculated, and another, such as one within a ligand or the loss of H2 or HX, may need less.", "breaks": [{"parts": [{"species": "HfF2(OH)", "name": "difluoro(hydroxo)hafnium", "spins": {"HfF2(OH)": "doublet", "HfF2(OH)⁺": "singlet", "HfF2(OH)⁻": "singlet"}, "in_ωB97M-V_eV": {"adiabatic ionisation energy": 7.4, "adiabatic electron affinity": 0.94}}, {"species": "F", "name": "fluorine atom", "spins": {"F": "doublet", "F⁺": "triplet", "F⁻": "singlet"}, "in_ωB97M-V_eV": {"adiabatic ionisation energy": 17.43, "adiabatic electron affinity": 3.34}}], "thresholds": [{"bond dissociation energy at 0 K": "HfF3(OH) → HfF2(OH) + F", "eV": {"ωB97M-V": 6.95, "PBE0-D3(BJ)": 6.77, "r²SCAN-D4": 6.9, "B2GP-PLYP-D3(BJ)": 6.93, "CCSD(T)": 6.95}, "agreement": "They agree on its sign, and span 0.18 eV (3% of ωB97M-V's).", "of_which_eV": {"zero-point": -0.07, "spin–orbit": 0.05}}, {"dissociative ionisation": "e⁻ + HfF3(OH) → HfF2(OH)⁺ + F + 2 e⁻", "eV": {"ωB97M-V": 14.35, "PBE0-D3(BJ)": 14.22, "r²SCAN-D4": 14.37, "B2GP-PLYP-D3(BJ)": 14.38, "CCSD(T)": 14.41}, "agreement": "They agree on its sign, and span 0.19 eV (1% of ωB97M-V's).", "of_which_eV": {"zero-point": -0.03, "spin–orbit": 0.01}, "dissociation_energy_of_HfF3(OH)⁺_into_these_in_ωB97M-V_eV": 2.36}, {"dissociative ionisation": "e⁻ + HfF3(OH) → HfF2(OH) + F⁺ + 2 e⁻", "eV": {"ωB97M-V": 24.38, "PBE0-D3(BJ)": 24.2, "r²SCAN-D4": 24.43, "B2GP-PLYP-D3(BJ)": 24.29, "CCSD(T)": 24.28}, "agreement": "They agree on its sign, and span 0.23 eV (1% of ωB97M-V's).", "of_which_eV": {"zero-point": -0.07, "spin–orbit": 0.05}, "dissociation_energy_of_HfF3(OH)⁺_into_these_in_ωB97M-V_eV": 12.38}, {"dissociative attachment": "e⁻ + HfF3(OH) → HfF2(OH)⁻ + F", "eV": {"ωB97M-V": 6.01, "PBE0-D3(BJ)": 5.9, "r²SCAN-D4": 6.13, "B2GP-PLYP-D3(BJ)": 5.98, "CCSD(T)": 5.91}, "agreement": "They agree on its sign, and span 0.23 eV (4% of ωB97M-V's).", "of_which_eV": {"zero-point": -0.1, "spin–orbit": 0.06}, "dissociation_energy_of_HfF3(OH)⁻_into_these_in_ωB97M-V_eV": 6.01}, {"dissociative attachment": "e⁻ + HfF3(OH) → HfF2(OH) + F⁻", "eV": {"ωB97M-V": 3.61, "PBE0-D3(BJ)": 3.55, "r²SCAN-D4": 3.62, "B2GP-PLYP-D3(BJ)": 3.57, "CCSD(T)": 3.61}, "agreement": "They agree on its sign, and span 0.07 eV (2% of ωB97M-V's).", "of_which_eV": {"zero-point": -0.07, "spin–orbit": 0.05}, "dissociation_energy_of_HfF3(OH)⁻_into_these_in_ωB97M-V_eV": 3.62}, {"ion pair": "e⁻ + HfF3(OH) → HfF2(OH)⁺ + F⁻ + e⁻", "eV": {"ωB97M-V": 11.02, "PBE0-D3(BJ)": 11.0, "r²SCAN-D4": 11.08, "B2GP-PLYP-D3(BJ)": 11.03, "CCSD(T)": 11.06}, "agreement": "They agree on its sign, and span 0.08 eV (1% of ωB97M-V's).", "of_which_eV": {"zero-point": -0.03, "spin–orbit": 0.01}}]}, {"parts": [{"species": "HfF3", "name": "hafnium trifluoride", "spins": {"HfF3": "doublet", "HfF3⁺": "singlet", "HfF3⁻": "singlet"}, "in_ωB97M-V_eV": {"adiabatic ionisation energy": 7.99, "adiabatic electron affinity": 1.24}}, {"species": "OH", "name": "hydroxyl radical", "spins": {"OH": "doublet", "OH⁺": "triplet", "OH⁻": "singlet"}, "in_ωB97M-V_eV": {"adiabatic ionisation energy": 12.98, "adiabatic electron affinity": 1.7}}], "thresholds": [{"bond dissociation energy at 0 K": "HfF3(OH) → HfF3 + OH", "eV": {"ωB97M-V": 5.8, "PBE0-D3(BJ)": 5.61, "r²SCAN-D4": 5.65, "B2GP-PLYP-D3(BJ)": 5.8, "CCSD(T)": 5.82}, "agreement": "They agree on its sign, and span 0.21 eV (4% of ωB97M-V's).", "of_which_eV": {"zero-point": -0.12, "spin–orbit": 0.06}}, {"dissociative ionisation": "e⁻ + HfF3(OH) → HfF3⁺ + OH + 2 e⁻", "eV": {"ωB97M-V": 13.8, "PBE0-D3(BJ)": 13.67, "r²SCAN-D4": 13.7, "B2GP-PLYP-D3(BJ)": 13.85, "CCSD(T)": 13.85}, "agreement": "They agree on its sign, and span 0.18 eV (1% of ωB97M-V's).", "of_which_eV": {"zero-point": -0.1, "spin–orbit": 0.03}, "dissociation_energy_of_HfF3(OH)⁺_into_these_in_ωB97M-V_eV": 1.8}, {"dissociative ionisation": "e⁻ + HfF3(OH) → HfF3 + OH⁺ + 2 e⁻", "eV": {"ωB97M-V": 18.78, "PBE0-D3(BJ)": 18.57, "r²SCAN-D4": 18.65, "B2GP-PLYP-D3(BJ)": 18.73, "CCSD(T)": 18.74}, "agreement": "They agree on its sign, and span 0.21 eV (1% of ωB97M-V's).", "of_which_eV": {"zero-point": -0.16, "spin–orbit": 0.07}, "dissociation_energy_of_HfF3(OH)⁺_into_these_in_ωB97M-V_eV": 6.78}, {"dissociative attachment": "e⁻ + HfF3(OH) → HfF3⁻ + OH", "eV": {"ωB97M-V": 4.56, "PBE0-D3(BJ)": 4.49, "r²SCAN-D4": 4.64, "B2GP-PLYP-D3(BJ)": 4.57, "CCSD(T)": 4.49}, "agreement": "They agree on its sign, and span 0.15 eV (3% of ωB97M-V's).", "of_which_eV": {"zero-point": -0.14, "spin–orbit": 0.07}, "dissociation_energy_of_HfF3(OH)⁻_into_these_in_ωB97M-V_eV": 4.56}, {"dissociative attachment": "e⁻ + HfF3(OH) → HfF3 + OH⁻", "eV": {"ωB97M-V": 4.1, "PBE0-D3(BJ)": 4.04, "r²SCAN-D4": 4.04, "B2GP-PLYP-D3(BJ)": 4.06, "CCSD(T)": 4.04}, "agreement": "They agree on its sign, and span 0.06 eV (1% of ωB97M-V's).", "of_which_eV": {"zero-point": -0.12, "spin–orbit": 0.07}, "dissociation_energy_of_HfF3(OH)⁻_into_these_in_ωB97M-V_eV": 4.1}, {"ion pair": "e⁻ + HfF3(OH) → HfF3⁺ + OH⁻ + e⁻", "eV": {"ωB97M-V": 12.09, "PBE0-D3(BJ)": 12.09, "r²SCAN-D4": 12.09, "B2GP-PLYP-D3(BJ)": 12.12, "CCSD(T)": 12.07}, "agreement": "They agree on its sign, and span 0.05 eV (0% of ωB97M-V's).", "of_which_eV": {"zero-point": -0.09, "spin–orbit": 0.03}}]}], "notes": ["In ωB97M-V the lowest dissociative ionisation here is e⁻ + HfF3(OH) → HfF3⁺ + OH + 2 e⁻, at 13.80 eV. It's the lowest in the other methods too.", "In ωB97M-V the lowest dissociative attachment here is e⁻ + HfF3(OH) → HfF2(OH) + F⁻, at 3.61 eV. It's the lowest in the other methods too."]}, "structures": [{"species": "HfF3(OH)", "spin": "singlet", "in_ωB97X-D3(BJ)": {"parts": [{"part": "Hf", "count": 1, "Hirshfeld_charge_e": 1.01}, {"part": "F", "count": 3, "distances_Å": {"Hf–F": 1.913}, "Hirshfeld_charge_e": -0.28}, {"part": "OH", "count": 1, "distances_Å": {"Hf–O": 1.907}, "Hirshfeld_charge_e": -0.18}], "angles_degrees": {"F–Hf–F": [109], "F–Hf–O": [110]}, "zero_point_energy_eV": 0.495, "harmonic_wavenumbers_cm⁻¹": "161 162 169 171 176 229 244 636 636 652 728 4028", "atoms_Å": "Hf 0.000 0.000 0.000; F -0.354 -1.605 -0.979; F -1.655 0.905 0.317; F 0.777 -0.465 1.684; O 1.188 1.124 -0.982; H 1.788 1.682 -1.465"}}, {"species": "HfF3(OH)⁺", "spin": "doublet", "⟨S²⟩_in_ωB97M-V": 0.75, "starts_relaxed": {"by the learned potential": 24, "by DFT": 8}, "in_ωB97X-D3(BJ)": {"parts": [{"part": "Hf", "count": 1, "Hirshfeld_charge_e": 1.25, "Hirshfeld_spin": 0.03}, {"part": "F", "count": 3, "distances_Å": {"Hf–F": 1.862}, "Hirshfeld_charge_e": -0.2, "Hirshfeld_spin": 0.0}, {"part": "OH", "count": 1, "distances_Å": {"Hf–O": 2.266}, "Hirshfeld_charge_e": 0.36, "Hirshfeld_spin": 0.96}], "angles_degrees": {"F–Hf–F": [113, 114], "F–Hf–O": [102, 104, 109]}, "zero_point_energy_eV": 0.451, "harmonic_wavenumbers_cm⁻¹": "53 91 109 127 171 184 356 430 708 710 726 3616", "atoms_Å": "Hf 0.000 0.000 0.000; F -0.382 -1.627 -0.821; F -1.485 1.111 0.184; F 0.989 -0.177 1.571; O 1.342 1.210 -1.367; H 1.867 2.042 -1.305"}}, {"species": "HfF3(OH)⁻", "spin": "doublet", "⟨S²⟩_in_ωB97M-V": 0.75, "starts_relaxed": {"by the learned potential": 24, "by DFT": 9}, "in_ωB97X-D3(BJ)": {"parts": [{"part": "Hf", "count": 1, "Hirshfeld_charge_e": 0.41, "Hirshfeld_spin": 0.92}, {"part": "F", "count": 2, "distances_Å": {"Hf–F": 1.976}, "Hirshfeld_charge_e": -0.35, "Hirshfeld_spin": 0.02}, {"part": "F", "count": 1, "distances_Å": {"Hf–F": 1.998}, "Hirshfeld_charge_e": -0.38, "Hirshfeld_spin": 0.02}, {"part": "OH", "count": 1, "distances_Å": {"Hf–O": 2.016}, "Hirshfeld_charge_e": -0.32, "Hirshfeld_spin": 0.03}], "angles_degrees": {"F–Hf–F": [92, 94, 168], "F–Hf–O": [90, 94, 134]}, "zero_point_energy_eV": 0.477, "harmonic_wavenumbers_cm⁻¹": "80 97 140 173 208 350 505 522 534 577 583 3920", "atoms_Å": "Hf 0.000 0.000 0.000; F -0.299 -1.948 -0.145; F -1.073 0.364 -1.646; F 0.776 -0.124 1.819; O 1.427 1.262 -0.657; H 1.300 1.618 -1.539"}}], "run_times": ["ωB97X-D3(BJ) relaxations of a neutral species, with its vibrations, and its single points in four functionals and with spin–orbit coupling, and its ions at that structure, its Hartree–Fock orbitals and its dipole in small fields, in PySCF, 5 runs (1 to 6 atoms): 14 to 542 s each on 4 vCPUs (AMD EPYC).", "CCSD(T) in a quadruple-zeta basis, in PySCF, 17 runs (4 to 6 atoms): 70 to 1,060 s each on 16 vCPUs (AMD EPYC, Intel Xeon).", "search over the ions' shapes, conformers and spins, with the learned potential OrbMol-v2, 3 runs (4 to 6 atoms): 21 to 26 s each on 4 vCPUs (AMD EPYC).", "ωB97X-D3(BJ) relaxations of a cation, with its vibrations, and its single points in four functionals and with spin–orbit coupling, in PySCF, 5 runs (1 to 6 atoms): 10 to 732 s each on 4 vCPUs (AMD EPYC).", "ωB97X-D3(BJ) relaxations of an anion, with its vibrations, and its single points in four functionals and with spin–orbit coupling, in PySCF, 5 runs (1 to 6 atoms): 13 to 1,148 s each on 4 vCPUs (AMD EPYC, Intel Xeon).", "CCSD(T) in a quadruple-zeta basis, in PySCF, 6 runs (1 to 2 atoms): 7 to 8 s each on 4 vCPUs (AMD EPYC)."]}